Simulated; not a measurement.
{"formula": "CdSe", "space_group": "P6_3mc", "property": "the optical frequencies, with the atoms that move in each", "method": {"name": "lattice dynamics at Γ, starting from the crystal as relaxed in PBEsol", "program": "our DFT code", "run_in": "PBEsol", "as_run": ["Our DFT code calculated the vibrations at Γ by perturbation theory in PBEsol, for the relaxed crystal."], "in_general": "The harmonic frequencies at the zone centre of the primitive cell are calculated in the ground state's own method and magnetic order, for a metal or an insulator. They leave out the longitudinal shift, anharmonicity and the rest of the zone, so they can't show that a crystal is stable. Against 15 or more crystals' measurements, r²SCAN's and HSE06's highest frequency was typically 2 or 3% off, more if soft. Our DFT code gives the force constants, or VASP the forces on displaced atoms, from which our own scripts take them. The scripts impose the crystal's symmetry and the acoustic sum rule, and find the modes."}, "notes": ["Our DFT code calculated the vibrations at Γ by perturbation theory in PBEsol, for the relaxed crystal."], "structure": {"cell": {"a": 4.303, "c": 7.021}, "sites": [["Cd", "2b", "1/3", "2/3", 0], ["Se", "2b", "1/3", "2/3", 0.3758]], "relaxed_in": "PBEsol", "starting_structure": "a measured one from the Crystallography Open Database"}, "values": {"lowest_optical_vibration_at_Γ_in_cm⁻¹": 33, "highest_vibration_at_Γ_without_the_longitudinal_shift_in_cm⁻¹": 184}, "notes_on_the_results": {"notes": ["Optical vibrations at Γ in cm⁻¹, each with the element that has the largest share of its kinetic energy: 33 (×2, 65% Cd), 121 (86% Cd), 164 (59% Se), 169 (×2, 59% Se), 172 (×2, 65% Se), 184 (86% Se). In a polar crystal these are the transverse frequencies.", "Each element's frequency in cm⁻¹, if one of its atoms moved in every primitive cell, all in step, with the other atoms held, as a root mean square over sites and directions: Cd 111 and Se 141. The root mean square of all the frequencies at Γ, with the three acoustic ones as zero, is 127 cm⁻¹."]}, "run_times": {"this_calculation": ["Our DFT code, PBEsol DFPT Γ-point phonons with their ground state (4 atoms, 486 k-points): 57 s on 4 vCPUs (Intel Xeon).", "Our DFT code, PBEsol DFPT Γ-point phonons with their ground state (4 atoms, 1,764 k-points): 2.1 min on 16 vCPUs (Intel Xeon).", "Together these used 37 vCPU-minutes."]}}